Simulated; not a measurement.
{"formula": "Li2Eu5O8", "space_group": "C2/m", "property": "orbital make-up of the electronic states", "method": {"name": "r²SCAN, with Löwdin's projections of the states", "program": "our DFT code", "known_error": "In our tests on 61 crystals, our DFT code and VASP agreed within 0.05 eV on a centre and 1 point on a share nine times in ten, but another choice of orbitals often changes a share by 10 to 60% of itself, and typically moves a centre by 0.1 eV, or by 0.3 for an early metal's d and 0.7 for a metal's p."}, "notes": ["Our DFT code projects the states on free atoms' orbitals, made orthogonal by Löwdin's method, and our own script averages over energy, so counts and shares are approximate.", "A shell's centre is the mean energy of the middle 80% of its filled states, over all its element's atoms, and its marks are the means around their 10% and 90% points. Its count includes its share of the bonds, so a formally empty shell has one too.", "What a shell has below the lowest energy that is counted, as in the 2s bands of N, O and F, is left out, so its count can be short.", "Energies are from the Fermi level, and states are counted down to −12 eV. A shell may have gaps between its marks, so its centre is a mean and needn't be a level. Weight in a distant band can pull a mark far out, and the centre too.", "Densities of states are of both spins, and are converged to about 5%, except beside narrow peaks and in dips. Those at the Fermi level are averaged over about 0.1 eV, so beside a steep edge they take in its tail.", "The rest of the states lies in shells that aren't named, such as most elements' outer s, or in no orbital, as between the atoms. Most metals' empty p shells aren't projected on, so their neighbours' counts and shares take in part of that weight.", "The d shell of Eu is wide enough to take in part of the neighbours' states, so its weight in the filled states and at the Fermi level can be too high.", "These states are calculated without spin–orbit coupling, which would split Eu 4f.", "The remaining notes are on the crystal's structure and ground state.", "r²SCAN can make the volume of a compound of divalent Eu 5% too small.", "r²SCAN can choose the wrong magnetic order in a metal."], "caution": "The crystal's structure or ground state is in some doubt; see the notes after the results.", "values": {"filled_shells": {"Eu 5d": {"electrons_per_atom": 1.1, "centre_eV": -3.48, "lower_mark_eV": -4.4, "upper_mark_eV": -2.3}, "Eu 4f": {"electrons_per_atom": 6.3, "centre_eV": -1.14, "lower_mark_eV": -2.2, "upper_mark_eV": -0.6}, "O 2p": {"electrons_per_atom": 4.9, "centre_eV": -2.96, "lower_mark_eV": -4.1, "upper_mark_eV": -1.8}}, "states_at_the_fermi_level_per_eV_per_atom": null, "mean_states_per_eV_per_atom_in_ranges_from_the_fermi_level": {"−1.5 to 0 eV": 1.14, "−0.3 to 0 eV": 0.22, "0 to 0.3 eV": 0.89, "0 to 1.5 eV": 0.18}, "shares_at_the_fermi_level_percent": {"Eu 4f": 89, "O 2p": 8, "Eu 5d": 1, "the rest": 1}, "states_at_the_fermi_level_per_eV_per_atom_of_its_element": null}, "structure": {"cell": {"a": 13.471, "b": 3.493, "c": 9.635, "beta": 119.56}, "sites": [["Li", "4i", 0.3089, 0, 0.7369], ["Eu", "2a", 0, 0, 0], ["Eu", "4i", 0.1098, 0, 0.4351], ["Eu", "4i", 0.3332, 0, 0.1857], ["O", "4i", 0.0809, 0, 0.6573], ["O", "4i", 0.2657, 0, 0.3829], ["O", "4i", 0.319, 0, 0.9353], ["O", "4i", 0.4592, 0, 0.7745]], "relaxed_in": "r²SCAN", "starting_structure": "a calculated one from the Materials Project"}, "ground_state": {"method": "r²SCAN", "program": "our DFT code", "energy_above_hull_meV_per_atom": 14, "magnetic_order": "ferromagnetic"}, "notes_on_the_results": {"notes": ["No value is given for the states at the Fermi level, since the states vary too steeply with energy there for an average to describe them.", "Within 1.5 eV of the Fermi level the density of states, per eV and atom and averaged over about 0.1 eV, is highest (2.79) at −0.90 eV. It stays above half of that from −1.03 to −0.68 eV. Within 1.5 eV of the Fermi level it is lowest (0.000) at +1.05 eV.", "The remaining notes are on the crystal's structure and ground state.", "Its Eu has a moment of about 6 μB, which marks it as trivalent, or nearly so. The real trivalent ion has no moment in its ground state, since its orbital moment, which is left out here, cancels its spin. r²SCAN also puts its one empty majority-spin 4f level at or just above the Fermi level, which closes any real gap or makes it far too narrow.", "r²SCAN puts europium's filled 4f states too high, which often closes a gap, and then makes its magnetic order unreliable. In that functional the crystal's electrons nearly fill whole bands, so the real one may well be a semiconductor."]}, "run_times": {"this_property": ["Our DFT code, r²SCAN single point with density of states (15 atoms, 11×11×11 k-mesh, 20×20×20 k-mesh for the density of states, spin-polarised): 11 min on 16 vCPUs (AMD EPYC)."]}}